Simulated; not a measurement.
{"formula": "K2ZnBr4", "space_group": "P2_1", "property": "Bader charges", "method": {"name": "r²SCAN+rVV10, with Bader's analysis of the density", "program": "our DFT code", "known_error": "In our tests on over 100 crystals, our DFT code's and VASP's mean charges of an element differed by 0.01 e in the median, and by about 0.3 e at most, in perchlorates, where our DFT code's match a calculation with all the electrons."}, "notes": ["A Bader charge is not an oxidation state: in a salt it's usually smaller, and in an alloy it also counts how the atoms share the space.", "Our own script averages the atoms' charges, and gives any maximum of the density on a bond between two like atoms of a non-metal or metalloid to those atoms.", "The remaining notes are on the crystal's structure and ground state.", "The gap of a halide in r²SCAN+rVV10 is typically 25 to 35% too narrow, by our tests."], "values": {"mean_charges_e": {"K": 0.86, "Zn": 1.0, "Br": -0.68}, "mean_basin_volumes_Å3": {"K": 21.9, "Zn": 13.4, "Br": 41.6}}, "structure": {"cell": {"a": 7.167, "b": 7.399, "c": 8.934, "beta": 108.71}, "sites": [["K", "2a", 0.2124, 0, 0.05], ["K", "2a", 0.2704, -0.0021, 0.571], ["Zn", "2a", 0.2189, 0.5308, 0.7961], ["Br", "2a", 0.0181, 0.2634, 0.7427], ["Br", "2a", 0.0241, 0.2702, 0.2703], ["Br", "2a", 0.4006, 0.5582, 0.073], ["Br", "2a", 0.419, 0.5506, 0.6272]], "relaxed_in": "r²SCAN+rVV10", "starting_structure": "a measured one from the Crystallography Open Database"}, "ground_state": {"method": "r²SCAN+rVV10", "program": "our DFT code", "energy_above_hull_meV_per_atom": 0, "magnetic_order": "none"}, "run_times": {"this_property": ["Our DFT code, r²SCAN+rVV10 single point with Bader charges (14 atoms, 90 k-points): 18 s on 16 vCPUs (AMD EPYC)."]}}